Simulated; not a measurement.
{"formula": "Tl2PbHgCl4", "space_group": "C2/m", "property": "Bader charges", "method": {"name": "r²SCAN+rVV10, with Bader's analysis of the density", "program": "our DFT code", "known_error": "In our tests on over 100 crystals, our DFT code's and VASP's mean charges of an element differed by 0.01 e in the median, and by about 0.3 e at most, in perchlorates, where our DFT code's match a calculation with all the electrons."}, "notes": ["A Bader charge is not an oxidation state: in a salt it's usually smaller, and in an alloy it also counts how the atoms share the space.", "Our own script averages the atoms' charges, and gives any maximum of the density on a bond between two like atoms of a non-metal or metalloid to those atoms.", "The values leave out spin–orbit coupling.", "The remaining notes are on the crystal's structure and ground state.", "Without spin–orbit coupling, the gap in r²SCAN+rVV10 of a halide of Tl or Pb is typically about 10% too narrow.", "With spin–orbit coupling a gap in r²SCAN+rVV10 is usually too narrow, so it needn't be nearer the real one than the gap without."], "values": {"mean_charges_e": {"Tl": 0.71, "Pb": 1.32, "Hg": 0.04, "Cl": -0.7}, "mean_basin_volumes_Å3": {"Tl": 28.4, "Pb": 23.9, "Hg": 34.3, "Cl": 30.3}}, "structure": {"cell": {"a": 12.829, "b": 4.393, "c": 8.941, "beta": 110.38}, "sites": [["Tl", "4i", 0.1924, 0, 0.7017], ["Pb", "2a", 0, 0, 0], ["Hg", "2d", 0, 0.5, 0.5], ["Cl", "4i", 0.1491, 0, 0.3241], ["Cl", "4i", 0.3725, 0, 0.0634]], "relaxed_in": "r²SCAN+rVV10", "starting_structure": "a calculated one from the Alexandria database"}, "ground_state": {"method": "r²SCAN+rVV10", "program": "our DFT code", "energy_above_hull_meV_per_atom": 52, "magnetic_order": "none"}, "run_times": {"this_property": ["Our DFT code, r²SCAN+rVV10 single point with Bader charges (8 atoms, 200 k-points): 35 s on 4 vCPUs (Intel Xeon)."]}}